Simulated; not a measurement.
{"formula": "Rb2CaPbCl6", "space_group": "P2_1/c", "property": "band gap", "method": {"name": "HSE06, without phonons or spin–orbit coupling, but for the values that name the coupling", "program": "dft", "known_error": "In our tests on ten halides of Tl or Pb, HSE06 without spin–orbit coupling missed the measured gap by 0.3 eV on average, either way."}, "notes": ["The change that spin–orbit coupling makes to the gap is from HSE06 made self-consistent with it.", "In our tests on five halides of Tl or Pb, HSE06's gap with the coupling was 0.4 to 1.0 eV narrower than the measured one.", "Coordinates of k are in the reciprocal axes of the conventional cell."], "values": {"band_gap_eV": 5.41, "gap_type": "indirect", "valence_top_at": "zone-boundary point k = (0, 0.5, 0.5)", "conduction_bottom_at": "zone-boundary point k = (0.5, 0, −1)", "least_direct_gap_eV": 5.47, "least_direct_gap_at": "zone-boundary point k = (0.5, 0, −1)", "band_gap_with_spin_orbit_eV": 4.54, "least_direct_gap_with_spin_orbit_eV": 4.6}, "structure": {"cell": {"a": 7.372, "b": 7.817, "c": 13.03, "beta": 124.51}, "sites": [["Rb", "4e", 0.2252, 0.0732, 0.7495], ["Ca", "2a", 0, 0, 0], ["Pb", "2d", 0.5, 0, 0.5], ["Cl", "4e", 0.1352, 0.2046, 0.4513], ["Cl", "4e", 0.2542, 0.6901, 0.4526], ["Cl", "4e", 0.3377, 0.0227, 0.2428]], "relaxed_in": "r²SCAN+rVV10", "starting_structure": "a calculated one from the Alexandria database"}, "ground_state": {"method": "r²SCAN+rVV10", "program": "dft", "energy_above_hull_meV_per_atom": 18, "band_gap_eV": 4.83, "band_gap_with_spin_orbit_eV": 3.94, "magnetic_order": "none"}, "run_times": {"this_property": ["HSE06 single point with band energies, 2 runs (20 atoms, 8 k-points): 12 s (bands at 2 k-points) and 37 s (bands at 7 k-points) on 16 vCPUs.", "HSE06+SOC single point with band energies (20 atoms, 8 k-points, bands at 2 k-points): 2.5 min on 32 vCPUs (Intel Xeon).", "Together these used 91 vCPU-minutes."]}}